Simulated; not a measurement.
{"step": "cyclo[C(CH3)(SiH)CHCHCHCH]* → (MeCp)* + SiH*", "abbreviations": {"MeCp": "methylcyclopentadienyl, C6H7"}, "face": "ZrSi₂(021)", "about": "Part of a network of reactions for the thermal atomic layer deposition of ZrSi2 on itself. The slab was cut from the crystal at rev-vdW-DF2's lattice (a = 3.698, b = 14.789, c = 3.674 Å), and is 8.9 Å thick, with its lowest 56% of atoms held and Si outermost. In rev-vdW-DF2 it had the lowest surface energy, by only 2.8%, of 36 endings of 9 low-index faces that aren't polar, each in its smallest cell, at chemical potentials midway between those of the film's equilibria with its two neighbouring solids. In rev-vdW-DF2's tests of this slab with Cl, CO and an adatom, a finer k-mesh than the energies' moved an energy of adsorption by up to 0.02 eV (1.3%), a wider cell (where the site was the same) by 0.03 eV (2.3%), and more held layers by 0.10 eV (7.1%), where the percentages are of those energies' mean size. By rev-vdW-DF2's static energies this ending would take up more Si even at the film's Si-poor limit, so a lone fragment here binds to a face that would probably be partly covered.", "method": "Plane-wave PAW DFT in our DFT code. rev-vdW-DF2 made the structures and vibrations, from starts that learned potentials proposed, and r²SCAN+rVV10, optB88-vdW and RPBE are single points on those structures. optB88-vdW is close kin to rev-vdW-DF2, so their agreement shows little, and RPBE has no dispersion, so it binds large fragments too weakly. A star marks what is adsorbed. Each fragment is alone in its cell on a clean face, where a film that grows is crowded and rough. Energies are electronic, with no zero-point energy unless they say so. The slab is Zr18Si36, with its lowest 30 atoms held, in a cell of 0.92 nm² by 27.5 Å, with a dipole correction. Its k-mesh is 2×2 shifted for structures and 3×3 for energies, which are extrapolated from a Gaussian smearing of 0.2 eV. Each energy had a search for lower electronic states. rev-vdW-DF2's also tested for a magnet, and the other methods have spin only where it found one. Wavenumbers are with the slab held still, so by the reduced mass the stretch of a bond to one of its atoms is too low, by up to about half where that atom is much the lighter. Reactants and products are each at their lowest found, and apart, from runs that aren't among those timed here. Atoms count as bonded within 1.22 times the sum of their covalent radii plus 0.1 Å, and hollows of different stacking aren't told apart.", "search": "The learned potential PET-MAD began 18 scans and 40 guesses with the bonds half made, and refined the lowest, which it also tried at 24 other places. Another learned potential climbed from 32 copies of the lowest tops. DFT tried 3 of the lowest paths, and a lower one may exist. Moves between sites and conformers are taken to be faster than the step. One calculator jumped between all these structures, which is the likely cause of any warning on its trajectory's energy.", "known_errors": ["Against 15 barriers of small molecules on Ru, Rh, Ir and NiAl, derived from measurements (three are those of functionals that match molecular beams, one of them RPBE), the mean absolute error was 0.41 eV (46% of the mean size) in rev-vdW-DF2, 0.50 (55%) in r²SCAN+rVV10, 0.35 (39%) in optB88-vdW and 0.16 (18%) in RPBE. On average rev-vdW-DF2 put the 7 from the gas 0.56 eV (77%) too low, the 5 splittings on the surface 0.29 eV (31%) too low and the 3 recombinations 0.28 eV (22%) too high. In rev-vdW-DF2, 29 differences between them of over 0.2 eV (0.87 on average) were 58% off, and 86% had the right sign. So rev-vdW-DF2 missed our pass mark (0.2 eV and 25%, with differences under 50% off and 85% right in sign). RPBE met it. Trends between faces are barely tested. No measured case had a halogen, a precursor or a large ligand, or was on Mo or a silicide.", "A random 162 steps were searched again on PET-MAD alone, about three times as hard and from another seed. In rev-vdW-DF2 its top was over 0.1 eV lower (about 14% of a typical barrier) in 24, and that much higher in 11. Only 10 of the lower ones were converged saddles that lead to the products, and those were at most 0.5 eV lower.", "As a test of the program alone, VASP made r²SCAN+rVV10 single points on the same structures for 1099 steps of smaller fragments without spin. Its barriers differed from our DFT code's by a mean 0.004 eV (0.6% of their mean size), and by at most 0.03."], "outcome": "The top is a saddle that was converged on DFT's forces, with a negative curvature along its mode. DFT relaxations from its two sides gave the structures before and after it. Those could stop at 0.05 eV/Å, so either may be a shelf and no true minimum.", "top_above_the_reactants_eV": {"rev-vdW-DF2": 0.3, "r²SCAN+rVV10": 0.39, "optB88-vdW": 0.27, "RPBE": 0.24, "range": "0.15 eV, 50% of their mean size (0.12 eV without RPBE)"}, "reaction_energy_eV": {"rev-vdW-DF2": -0.63, "r²SCAN+rVV10": -0.7, "optB88-vdW": -0.67, "RPBE": -0.69, "range": "0.07 eV, 10% of their mean size (0.07 eV without RPBE)", "signs": "agree"}, "rates": {"about": "By transition-state theory, at kT/h over the highest in free energy of the top and the two sides, with no tunnelling, diffusion or count of equivalent paths. Where two fragments meet, a constant is per site, and is to be multiplied by both coverages. The adsorbate's atoms vibrate harmonically on a rigid slab, with imaginary modes and those under 50 cm⁻¹ raised to that, which understates the entropy of what is loosely bound.", "°C": [200, 300, 400], "forward": {"rev-vdW-DF2_zero_point_change_to_the_top_eV": -0.04, "rev-vdW-DF2_prefactor_over_the_top_at_300_°C_per_s": "8.3e+13", "log10_rate_constant_per_s": {"rev-vdW-DF2": [11.0, 11.6, 12.0], "r²SCAN+rVV10": [10.1, 10.8, 11.4], "optB88-vdW": [11.3, 11.8, 12.2], "RPBE": [11.6, 12.1, 12.4], "range": [1.5, 1.3, 1.0], "range_without_RPBE": [1.2, 1.0, 0.8]}}, "backward": {"rev-vdW-DF2_zero_point_change_to_the_top_eV": -0.02, "rev-vdW-DF2_prefactor_over_the_top_at_300_°C_per_s": "2.6e+12", "log10_rate_constant_per_s": {"rev-vdW-DF2": [2.6, 4.3, 5.5], "r²SCAN+rVV10": [1.0, 3.0, 4.4], "optB88-vdW": [2.5, 4.2, 5.4], "RPBE": [2.6, 4.3, 5.5], "range": [1.6, 1.3, 1.1], "range_without_RPBE": [1.6, 1.3, 1.1]}}}, "in_rev-vdW-DF2": {"apart": {"cyclo[C(CH3)(SiH)CHCHCHCH]*": "Si to 2 Si and 1 Zr; C to 1 Si (×2)", "(MeCp)*": "C to 1 Zr; C to 1 Si", "SiH*": "Si to 2 Si and 2 Zr"}, "along_the_path": {"before": {"eV_against_the_top_on_the_structures_mesh": -0.06, "parting_C5–Si6_Å": 2.02, "bonded": "Si to 1 Si and 1 Zr; C to 1 Si"}, "top": {"eV_against_the_top_on_the_structures_mesh": 0.0, "parting_C5–Si6_Å": 2.3, "bonded": "Si to 2 Si and 1 Zr; C to 1 Si"}, "after": {"eV_against_the_top_on_the_structures_mesh": -0.61, "parting_C5–Si6_Å": 3.74, "bonded": "Si to 2 Si and 2 Zr; C to 1 Si"}}, "at_the_top": {"bonds_to_the_slab_Å": {"Si6–Si(s)": [2.35, 2.91], "Si6–Zr(s)": [2.65], "C14–Si(s)": [2.08]}, "own_bonds_Å": {"C1–C5": 1.51, "C5–Si6": 2.3, "Si6–H7": 1.5, "C5–C8": 1.43, "C8–C10": 1.41, "C10–C12": 1.39, "C5–C14": 1.5, "C12–C14": 1.47}, "bader_charge_e": -0.51, "bader_charges_e": {"C1": 0.04, "C5": -0.21, "Si6": 0.75, "C8": -0.08, "C10": -0.02, "C12": -0.1, "C14": -0.45}, "work_function_eV": {"clean": 4.95, "with_it": 3.89}, "d_band_centre_of_the_bonded_atoms_when_clean_eV": 1.29, "largest_move_of_a_slab_atom_Å": 0.18, "wavenumbers_cm-1": "129i 52 87 92 118 170 197 213 251 260 308 343 522 550 572 627 708 732 807 821 835 888 931 967 982 993 1054 1075 1143 1213 1233 1351 1359 1389 1422 1430 1450 2083 2857 2912 2978 3015 3062 3102 3133", "structure_Å": "C1 0.00 0.00 2.73; H2 -0.26 0.77 3.47; H3 -0.06 -0.98 3.22; H4 -0.75 0.03 1.93; C5 1.39 0.27 2.20; Si6 1.94 -1.68 1.10; H7 1.69 -2.58 2.28; C8 2.58 0.01 2.93; H9 2.69 -0.79 3.66; C10 3.58 0.96 2.62; H11 4.60 0.96 2.99; C12 3.03 1.90 1.75; H13 3.50 2.83 1.42; C14 1.67 1.49 1.38; H15 0.87 2.25 1.38; Zr(s) 3.03 -1.49 -1.31; Si(s) 0.19 -1.91 -0.44; Si(s) 3.40 -3.95 0.04; Si(s) 2.37 1.09 -0.54"}}, "run_times": ["a search for a fragment's poses with the learned potential PET-MAD (69 atoms): 617 s on 16 vCPUs (Intel Xeon).", "a search for a step's saddles with the learned potential PET-MAD (69 atoms): 680 s on 16 vCPUs (AMD EPYC).", "rev-vdW-DF2 search for a saddle and its ends in our DFT code, with the learned potential PET-MAD choosing the steps, 2 runs (69 atoms): 192 to 364 s each on 16 vCPUs (AMD EPYC).", "rev-vdW-DF2 relaxation of a slab in our DFT code (54 atoms): 18 s on 16 vCPUs (AMD EPYC).", "rev-vdW-DF2 single point on a slab in our DFT code, with a search for lower electronic states, 3 runs (54 to 69 atoms): 10 to 330 s each on 16 vCPUs (AMD EPYC, Intel Xeon).", "r²SCAN+rVV10 single point on a slab in our DFT code, with a search for lower electronic states, 2 runs (54 to 69 atoms): 150 to 227 s each on 16 vCPUs (Intel Xeon).", "optB88-vdW single point on a slab in our DFT code, with a search for lower electronic states, 2 runs (54 to 69 atoms): 41 to 75 s each on 16 vCPUs (Intel Xeon).", "RPBE single point on a slab in our DFT code, with a search for lower electronic states, 2 runs (54 to 69 atoms): 31 to 42 s each on 16 vCPUs (Intel Xeon).", "searches for saddles and their ends with a learned potential, and not DFT (69 atoms): 27 s on one shared H100.", "rev-vdW-DF2 force constants of an adsorbate by finite differences in our DFT code, 3 runs (69 atoms): 243 to 281 s each on 16 vCPUs (AMD EPYC, Intel Xeon)."]}